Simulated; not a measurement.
{"material": "amorphous Hf₇₈Ba₁₁Si₁₁ oxide", "family": "optical oxide films and glasses", "design": {"base": "Hf", "second": "Si", "second_percent": 11, "third": "Ba", "third_percent": 11, "fourth": null, "fourth_percent": 0}, "nominal_atomic_percent": {"Ba": 3.81, "Hf": 26.99, "O": 65.4, "Si": 3.81}, "method": "One cell of this glass, which learned potentials quenched from the melt and DFT then relaxed. One cell's values scatter about the glass's. Springs kept the hot anions from pairing. So fast a quench leaves more disorder than a real glass has, and the composition may really crystallise or unmix. VASP then calculated the cells in r²SCAN+rVV10 at one k-point, without spin. A cell counts as relaxed if no force is over 0.15 eV/Å. A learned potential proposes how the ions follow a strain or a field, and directions in which it slides are pinned. That can leave one cell's modulus a fifth too high. The moduli are Voigt's averages, an upper bound. Neighbours are counted within 1.32 times the cation's usual distance to its three nearest anions, and their means are over the cations. The mean bond length averages each kind of bond's median. The formation energy is from the elements' crystals and molecules, whose runs had their own cutoff and k-meshes, with no correction. The electrons' responses are plain r²SCAN's. The spectrum is of independent electrons on a finer mesh, with the empty bands raised by HSE06's shift. Tauc's line is fitted where α is 30,000 to 200,000 per cm, and no gap is given where it ends well below the cells' lowest transitions. The index is at 633 nm, from ε∞ in a finite field, with that spectrum's dispersion.", "check_against_measurements": {"summary": "Against measurements on dense films and bulk glasses of oxides and oxynitrides, this method's mean error, and its root-mean-square error in a change, were: density 1% low and 5% (45 cases); Young's modulus 18% low and 21% (29 cases); index 1% high and 3% (34 cases); dielectric constant κ 3% low and 37% (76 cases); Tauc gap 13% low and 23% (31 cases, and 1 with no value). Over amorphous materials of all sorts, they were 1% high and 2% for 50 bond lengths, and 1% high and 13% for 53 coordination numbers. No formation energy or thermal conductivity was compared.", "properties": {"density": {"bar": "met", "least_change_taken_as_resolved": "12%"}, "Young's modulus": {"bar": "missed, with an error in a change of 21% (23% among films), against a bar of 11% and 64% for predicting no change", "least_change_taken_as_resolved": "26%"}, "refractive index": {"bar": "missed, with an error in a change of 4.1% among films, against a bar of 3.5% and 19% for predicting no change", "least_change_taken_as_resolved": "7%"}, "dielectric constant κ": {"bar": "missed, with an error in a change of 37% (45% among films), against a bar of 15% and 90% for predicting no change", "least_change_taken_as_resolved": "57%"}, "Tauc gap": {"bar": "missed, with an error in a change of 23%, against a bar of 9% and 39% for predicting no change", "least_change_taken_as_resolved": "26%"}, "mean bond length": {"bar": "missed, with an error in a change of 2.7% among films, against a bar of 2% and 22% for predicting no change", "least_change_taken_as_resolved": "4%"}, "mean coordination number": {"bar": "missed, with an error in a change of 13% (15% among films), against a bar of 10% and 69% for predicting no change", "least_change_taken_as_resolved": "17%"}}}, "atoms_in_the_cell": {"Ba": 4, "Hf": 27, "O": 66, "Si": 4}, "density_g_per_cm3": 7.645, "youngs_modulus_gpa": 106.703, "mean_coordination": 6.171, "mean_bond_length_angstrom": 2.191, "formation_energy_ev_per_atom": -3.575, "static_dielectric_constant": 14.328, "refractive_index": 1.938, "tauc_gap_ev": 5.604, "bulk_modulus_gpa": 88.013, "shear_modulus_gpa": 41.105, "electronic_dielectric_constant": 3.659, "hse06_gap_between_levels_at_gamma_ev": 5.192, "failures": [], "structure_from_the_learned_potential": {"cubic_cell_side_angstrom": 11.287, "positions_angstrom": {"Ba": [[3.904, 5.001, 7.851], [1.561, 3.463, 4.733], [10.905, 6.876, 6.119], [11.017, 8.843, 1.877]], "Hf": [[9.963, 2.013, 9.51], [5.35, 2.93, 5.057], [4.988, 3.381, 11.261], [6.711, 2.135, 8.235], [10.712, 9.03, 9.564], [8.335, 10.508, 7.702], [7.962, 7.169, 0.374], [8.437, 5.438, 3.698], [2.825, 8.523, 6.059], [10.649, 4.587, 1.869], [6.292, 8.174, 5.819], [6.048, 9.426, 9.324], [1.687, 0.785, 9.105], [10.589, 6.011, 10.126], [3.184, 8.24, 3.008], [2.635, 0.231, 3.874], [11.111, 10.845, 6.158], [4.727, 7.162, 0.355], [2.477, 8.302, 9.403], [9.074, 1.881, 2.079], [4.578, 11.275, 6.569], [8.715, 10.869, 4.036], [6.449, 8.483, 2.845], [4.259, 10.793, 0.518], [1.564, 2.231, 0.888], [2.225, 5.358, 0.265], [8.328, 10.763, 0.294]], "O": [[6.119, 6.329, 6.555], [8.394, 5.773, 10.171], [10.119, 9.662, 7.726], [2.153, 7.464, 4.524], [1.469, 4.171, 1.799], [4.767, 9.091, 6.98], [6.096, 10.646, 10.988], [7.478, 7.285, 4.15], [4.721, 8.88, 1.596], [4.076, 9.248, 10.281], [3.901, 1.35, 5.064], [8.046, 9.752, 9.707], [6.743, 4.509, 4.612], [7.251, 8.836, 7.424], [11.18, 0.863, 8.079], [3.911, 4.087, 5.498], [8.891, 1.516, 3.991], [2.712, 0.533, 11.044], [8.428, 1.039, 8.538], [8.625, 5.503, 5.875], [9.754, 4.025, 11.196], [3.221, 0.286, 7.861], [10.363, 9.809, 4.5], [6.107, 11.181, 8.188], [10.975, 2.486, 1.878], [4.646, 11.247, 2.568], [2.818, 7.035, 1.499], [1.053, 0.687, 5.017], [9.032, 0.015, 6.043], [0.401, 1.701, 10.551], [9.509, 11.028, 2.11], [6.265, 7.626, 10.374], [6.325, 6.828, 1.649], [5.608, 2.504, 3.125], [9.0, 6.276, 1.862], [4.872, 8.02, 4.21], [1.951, 2.76, 8.444], [0.9, 7.77, 10.397], [7.846, 9.012, 1.433], [5.266, 2.909, 9.368], [10.21, 10.338, 10.962], [3.553, 10.144, 5.085], [2.404, 1.639, 2.531], [1.289, 9.987, 9.215], [2.887, 3.384, 11.123], [8.701, 3.815, 2.493], [9.74, 7.766, 10.976], [10.626, 3.712, 8.62], [1.17, 4.798, 6.99], [2.173, 9.884, 2.617], [6.014, 1.514, 6.391], [0.233, 5.99, 0.703], [7.192, 0.591, 2.081], [6.587, 3.845, 7.048], [3.397, 6.606, 10.176], [2.649, 7.384, 7.674], [8.799, 1.424, 11.278], [1.177, 5.017, 9.71], [6.907, 4.011, 0.23], [10.509, 5.268, 3.783], [8.129, 3.273, 9.307], [1.139, 9.373, 6.399], [4.401, 5.177, 0.678], [10.514, 7.132, 8.55], [6.974, 9.793, 4.461], [5.094, 1.543, 0.765]], "Si": [[7.091, 5.088, 6.136], [5.697, 1.177, 2.269], [0.921, 4.008, 8.366], [8.209, 4.21, 10.614]]}}, "structure_relaxed_by_dft": {"cubic_cell_side_angstrom": 11.24, "positions_angstrom": {"Ba": [[3.884, 4.938, 7.835], [1.554, 3.474, 4.679], [10.874, 6.896, 6.061], [10.957, 8.787, 1.876]], "Hf": [[9.913, 2.015, 9.476], [5.344, 2.917, 5.031], [4.946, 3.343, 11.226], [6.676, 2.095, 8.204], [10.663, 8.995, 9.522], [8.294, 10.461, 7.657], [7.935, 7.135, 0.378], [8.41, 5.423, 3.699], [2.833, 8.46, 6.013], [10.61, 4.585, 1.869], [6.266, 8.127, 5.801], [6.016, 9.371, 9.283], [1.685, 0.787, 9.082], [10.538, 5.968, 10.044], [3.158, 8.216, 2.98], [2.635, 0.238, 3.852], [11.088, 10.81, 6.153], [4.704, 7.123, 0.358], [2.466, 8.259, 9.331], [9.037, 1.879, 2.074], [4.567, 11.226, 6.532], [8.685, 10.823, 4.038], [6.408, 8.466, 2.841], [4.217, 10.728, 0.532], [1.552, 2.226, 0.896], [2.21, 5.343, 0.24], [8.28, 10.714, 0.298]], "O": [[6.088, 6.292, 6.553], [8.338, 5.737, 10.133], [10.085, 9.631, 7.685], [2.077, 7.457, 4.466], [1.469, 4.166, 1.793], [4.736, 9.05, 6.978], [6.067, 10.577, 10.956], [7.446, 7.266, 4.15], [4.706, 8.838, 1.596], [4.047, 9.206, 10.245], [3.897, 1.351, 5.038], [8.023, 9.724, 9.661], [6.712, 4.511, 4.587], [7.214, 8.783, 7.411], [11.136, 0.866, 8.039], [3.908, 4.084, 5.469], [8.785, 1.526, 3.986], [2.671, 0.528, 11.014], [8.402, 1.029, 8.497], [8.603, 5.469, 5.873], [9.7, 3.982, 11.161], [3.221, 0.315, 7.834], [10.33, 9.735, 4.512], [6.084, 11.141, 8.164], [10.945, 2.473, 1.907], [4.649, 11.171, 2.592], [2.793, 7.018, 1.469], [1.05, 0.699, 4.984], [9.026, 0.043, 6.021], [0.392, 1.719, 10.508], [9.489, 10.997, 2.13], [6.251, 7.6, 10.347], [6.302, 6.798, 1.665], [5.608, 2.502, 3.09], [8.986, 6.251, 1.861], [4.827, 7.975, 4.207], [1.929, 2.755, 8.379], [0.889, 7.709, 10.316], [7.829, 8.974, 1.452], [5.231, 2.88, 9.336], [10.173, 10.292, 10.944], [3.543, 10.093, 5.051], [2.448, 1.66, 2.521], [1.284, 9.951, 9.185], [2.864, 3.371, 11.06], [8.673, 3.811, 2.495], [9.697, 7.727, 10.922], [10.56, 3.743, 8.6], [1.142, 4.8, 6.923], [2.193, 9.879, 2.534], [6.017, 1.48, 6.338], [0.227, 5.955, 0.665], [7.168, 0.569, 2.043], [6.552, 3.796, 7.005], [3.391, 6.579, 10.118], [2.661, 7.314, 7.619], [8.755, 1.417, 11.231], [1.191, 5.014, 9.632], [6.861, 3.969, 0.262], [10.485, 5.27, 3.777], [8.073, 3.249, 9.272], [1.182, 9.35, 6.41], [4.381, 5.152, 0.677], [10.445, 7.109, 8.487], [6.938, 9.754, 4.466], [5.051, 1.497, 0.757]], "Si": [[7.065, 5.057, 6.125], [5.677, 1.158, 2.257], [0.904, 4.006, 8.301], [8.154, 4.175, 10.584]]}}, "run_times": ["melt and quench on the learned potential PET-MAD-S 1.6 (with VASP's single points, to correct its pressure), 6 runs (98 to 101 atoms): 4,189 to 13,715 s each on 4 vCPUs (AMD EPYC, Intel Xeon).", "r²SCAN+rVV10 relaxation in VASP, 6 runs (98 to 101 atoms): 394 to 1,651 s each on 16 vCPUs (AMD EPYC, Intel Xeon).", "r²SCAN response to a field in VASP, 4 runs (98 to 101 atoms): 1,567 to 3,409 s each on 16 vCPUs (AMD EPYC, Intel Xeon).", "r²SCAN+rVV10 force constants in VASP, 4 runs (98 to 101 atoms): 554 to 2,447 s each on 16 vCPUs (AMD EPYC, Intel Xeon).", "r²SCAN+rVV10 elastic constants in VASP, 5 runs (98 to 101 atoms): 842 to 4,617 s each on 16 vCPUs (AMD EPYC, Intel Xeon).", "HSE06 levels in VASP, 4 runs (98 to 101 atoms): 386 to 442 s each on 16 vCPUs (AMD EPYC).", "r²SCAN optical spectrum in VASP, 4 runs (98 to 101 atoms): 691 to 873 s each on 16 vCPUs (AMD EPYC).", "r²SCAN+rVV10 elastic constants in VASP, with no result: 931 s on 16 vCPUs (AMD EPYC)."]}